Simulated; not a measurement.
{"formula": "BiCdS2Br", "space_group": "C2/m", "property": "point defect", "of": {"defect": "Li on Cd's site", "site": ["Cd", "2c", 0, 0, 0.5]}, "method": {"name": "HSE06 supercell at one k-point, with the atoms held where r²SCAN left them after a search in PBEsol, and corrected for its size", "program": "VASP 6.6.1, with our DFT code for the band gap and the permittivities, and pydefect 0.10.1 for the correction"}, "notes": ["Charges from +1 to −1 were calculated, in a supercell of 50 atoms whose images lie 9.7 Å apart. There, at one mean-value k-point, away from Γ, VASP relaxed nine defect structures with PBEsol, and then, with r²SCAN, the best at each charge that the defect held. A relaxation stops, often at its first step in the second functional, once it is predicted to gain under 4 meV more in the first or 8 meV in the second, and that gain is counted. One that runs out of steps may have up to 50 meV left. The size correction (after Kumagai and Oba) uses a static permittivity of 15 to 53 by axis. Of two sites it is on the one that is lowest at a charge of −1, by 0.08 eV in PBEsol. Its other charges were started only there, and on another site its levels may differ.", "Only the nearest neighbours are listed, so longer bonds may be left out.", "In such a compound of Bi, HSE06's gap may be too wide as well as too narrow, and the levels' depths err with it.", "The remaining notes are on the crystal's structure and ground state.", "Without spin–orbit coupling, the gap in r²SCAN of a compound of Pb, Bi or Po can be far wider than the real one, as it is in PbTe and Bi₂Te₃.", "With spin–orbit coupling a gap in r²SCAN is usually too narrow, so it needn't be nearer the real one than the gap without."], "caution": "Some of these results are doubtful; see the notes after them.", "values": {"host_band_gap_eV": 2.58, "stable_charges": [0, -1], "further_charges_may_be_stable": true, "transition_levels": [{"charges": "0/-1", "above_valence_band_eV": null, "below_conduction_band_eV": null}]}, "structure": {"cell": {"a": 13.073, "b": 4.03, "c": 9.656, "beta": 91.58}, "sites": [["Bi", "4i", 0.283, 0, 0.1941], ["Cd", "2a", 0, 0, 0], ["Cd", "2c", 0, 0, 0.5], ["S", "4i", 0.0812, 0, 0.7564], ["S", "4i", 0.3563, 0, 0.9464], ["Br", "4i", 0.3625, 0, 0.57]], "relaxed_in": "r²SCAN", "starting_structure": "a measured one from the Crystallography Open Database"}, "ground_state": {"method": "r²SCAN", "program": "our DFT code", "energy_above_hull_meV_per_atom": 0, "magnetic_order": "none"}, "notes_on_the_results": {"notes": ["VASP then ran HSE06 on three of the defect's structures and on the perfect cell, with the atoms held. Those are the states that were stable in r²SCAN or might become so, and the hybrid hasn't tested any other charge. The valence-band top is the perfect cell's highest level, moved by r²SCAN's step from its k-point to the true top, and the gap of 2.6 eV is HSE06's by our DFT code. These values leave out spin–orbit coupling, which narrows the ground state's gap by 0.43 eV.", "As the Fermi level rises through the gap, the defect's charge goes from 0 to −1. (0/−1) isn't settled: at a charge of 0, the search for a trapped hole found only one that has at most a quarter of its orbital on any one atom, and whose depth this method can't give. It isn't known whether the defect can turn positive.", "Counting from the valence-band top, the study from r²SCAN's energies, in the same gap, has (0/−1) not settled.", "At a charge of −1, it has 2 S at 2.67 Å and 4 Br at 2.77 to 2.82 Å, where Cd had 2 S at 2.67 Å and 4 Br at 2.80 Å.", "These further numbers aren't settled. By HSE06's own states, at +1, 0 and −1, (0/−1) lies 0.06 eV inside the valence band."], "on_the_method": {"known_error": "Only two deep acceptors' levels were checked, which were 0.06 and 0.13 eV deeper than measured."}}, "run_times": {"this_property": ["Our DFT code, r²SCAN single point, 2 runs (10 atoms): 8 s (40 k-points) and 15 s (162 k-points) on 4 vCPUs (AMD EPYC).", "Our DFT code, HSE06 single point with band energies (10 atoms, 48 k-points, bands at 1 k-point): 42 s on 16 vCPUs (AMD EPYC).", "Our DFT code, r²SCAN single point with band energies (10 atoms, 96 k-points, bands at 4 k-points): 19 s on 4 vCPUs (Intel Xeon).", "Our DFT code, r²SCAN DFPT Γ-point phonons, permittivity and Born charges with their ground state (10 atoms, 60 k-points, further k-points of its own for the field's response): 53 s on 16 vCPUs (AMD EPYC).", "pydefect, finite-size charge corrections, 18 runs: 2 to 3 s each on 4 vCPUs, summing to 42 s.", "Its runs, timed or not, include those on the perfect crystal, and the semilocal search for the defect's structures."]}}